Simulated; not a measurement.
{"formula": "Mg4PdPt2Au", "space_group": "R-3m", "property": "optical response and colour of a metal", "method": {"name": "r²SCAN", "program": "dft", "known_error": "In our tests on 21 metals, its reflectance near 633 nm missed the measured one by 4 percentage points in the median, but by 19 to 28 in copper, TiN and AuAl₂, and in an earlier test by 38 in VN."}, "notes": ["The spectrum is that of independent particles, without local fields or spin–orbit coupling. The free electrons' damping isn't calculated, but taken as 0.1 eV. The transitions between bands are smeared by 0.1 eV, and their lifetimes, which would smooth peaks and dips, are left out.", "A reflectance is a flat surface's at normal incidence, and the colour is that of its mirror reflection in daylight. They and ε are means over polarisations. The film is free-standing and has that mean ε, and the sunlight is AM1.5G. The sphere is far smaller than the wavelength, and a value for a range is a mean over photon energy. The dip is the lowest clear local minimum from 390 to 750 nm, and its place is only rough.", "The lowest plasmon is taken as the first energy at which ε₁ rises through zero with an ε₂ under 2, or under 5 if that zero is sharp. The strongest peak of energy loss can lie far higher. Over 8 eV ε₁ often grazes zero, so the plasmon can be many eV wide, and another zero could have counted. Its energy hasn't been tested against measurement."], "structure": {"cell": {"a": 4.491, "c": 22.006}, "sites": [["Mg", "6c", 0, 0, 0.1234], ["Mg", "6c", 0, 0, 0.3735], ["Pd", "3a", 0, 0, 0], ["Pt", "6c", 0, 0, 0.2503], ["Au", "3b", 0, 0, 0.5]], "relaxed_in": "r²SCAN", "starting_structure": "a calculated one from the Alexandria database"}, "values": {"unscreened_plasma_energy_of_free_electrons_eV": 7.3, "least_unscreened_plasma_energy_over_polarisations_eV": 7.14, "polarisation_of_plasmon_and_onset": "none, as they are those of the mean ε", "lowest_plasmon_eV": 14.76, "interband_onset_eV": null, "reflectance_percent": {"450 nm": 66, "550 nm": 66, "633 nm": 69, "650 nm": 71}, "permittivity_at_633_nm": {"ε1": -11, "ε2": 11}, "dip_in_reflectance": {"wavelength_nm": 570, "reflectance_percent": 64}, "interband_ε2": {"0.5 eV": 104, "0.75 eV": 44, "1 eV": 20, "1.25 eV": 9.8, "1.5 eV": 7.2, "2 eV": 10, "3 eV": 6.3, "5 eV": 3.4}, "plasmonic_quality_−ε1/ε2_at_633_nm": 1.0, "colour_CIELAB": {"L*": 85, "a*": -2, "b*": 0, "C*": 2}, "sunlight_absorbed_by_an_opaque_piece_percent": 21, "daylight_through_a_10_nm_film_percent": 30, "width_of_hyperbolic_range_eV": 0.0, "absorption_of_a_small_sphere_in_water_um2_per_um3": {"400 to 700 nm": 23, "700 to 1350 nm": 2.4}, "mean_interband_ε2_from_800_to_2500_nm": 30}, "ground_state": {"method": "r²SCAN", "program": "dft", "energy_above_hull_meV_per_atom": 20, "magnetic_order": "none"}, "notes_on_the_results": {"notes": ["The free electrons' plasma energy is 7.30 eV (7.4 across c and 7.1 along c). The mean ε₁ first rises through zero at 6.20 eV, but with an ε₂ of 2.6 that is too damped to count as a plasmon. With such a loss a zero counts only if its width is under a fifth of its energy, and this one's width is 2.71 eV. The lowest zero that is sharp, or has little loss, is the plasmon at 14.76 eV.", "Up to 8 eV, the mean ε₂ of the transitions between bands has a local peak of 13 at 2.2 eV. It is already over 1 at 0.3 eV, the lowest energy that is looked at, so no onset is given. A clear window, in which it stays under 1 just above the plasmon, is looked for only where the plasmon lies under 5 eV.", "Between 0.5 and 5 eV, a small sphere of it in water absorbs with its most prominent peak at 4.85 eV, where its cross-section for each volume is 119 μm² per μm³ and ε is −2.0 + 3.6i. The sphere's plasmon needs ε₁ near −3.5 and a small ε₂."]}, "run_times": {"this_property": ["r²SCAN single point with independent-particle optics (8 atoms, 500 k-points, 112 bands, k·p interpolation between the k-points): 67 s on 4 vCPUs (AMD EPYC)."]}}